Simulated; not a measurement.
{"formula": "Mg2FeRuP2", "space_group": "Ibam", "property": "relaxed structure and formation energy", "method": {"name": "r²SCAN", "program": "our DFT code", "known_error": "On magnetic metals in our tests, it missed measured formation enthalpies by 0.08 eV per atom and volumes by 2% on average. Its competing phases and elements may have used any of our builds. Put on one zero, their energies agreed within 0.13 meV per atom in nine of ten, but about one magnetic run in fifty ended in another state."}, "notes": ["A learned potential took the relaxation's first steps, and DFT finished it. No distortion of lower symmetry was looked for, except any that an order of spins or orbitals brings, so the crystal may be unstable against one.", "The hull is built from a list of measured and predicted phases of these elements, in the same method. Most of those were relaxed by a learned potential and then loosely by DFT, which in a few left the potential's cell as it was.", "In our tests the cohesive energies of 22 transition metals missed by 0.4 eV per atom on average, and a compound carries its elements' errors in proportion.", "The states at the Fermi level are averaged over about 0.1 eV.", "Our list of phases has no other structure of this formula, so none was compared.", "r²SCAN puts the magnetic metals Cr, Fe and Co too low in energy beside many of their compounds, so one that has been made can seem unstable, most of all where that element is among its competing phases. In our tests, the formation energies of CoSb, Co₂P, Zr₂Co, HfCo₂, FeGe, FeSi and Cr₃Si lay about 0.1 to 0.2 eV per atom above measured ones, but those of Pt's alloys with Cr or Fe (CrPt₃, FePt, FePt₃ and Fe₃Pt) lay about as far below.", "r²SCAN can give a metal moments that are too large, or that the real one lacks, and can choose the wrong order."], "caution": "Some of these results are doubtful; see the notes after them.", "values": {"formation_energy_eV_per_atom": -0.526, "energy_above_hull_meV_per_atom": 119, "cohesive_energy_eV_per_atom": 4.05, "band_gap_eV": 0.0, "states_at_fermi_level_per_eV_per_atom": 0.5, "unenhanced_sommerfeld_coefficient_mJ_per_K2_per_mol_of_atoms": 1.17, "density_g_per_cm3": 4.98, "volume_Å3_per_atom": 14.87, "magnetic_order": "antiferromagnetic", "kind_of_order_is_decided_in_this_method": true, "net_moment_μB_per_formula_unit": 0.0, "dimensions_of_bonding": 3, "is_polar": false, "nearest_neighbours_Å": {"Fe–P": 2.29, "Ru–P": 2.37, "Mg–P": 2.61}, "neighbours": {"Mg": "5 P at 2.61 to 2.92 Å, 2 Fe at 2.75 Å and 2 Ru at 2.77 Å [1 more P at 3.22 Å]", "Fe": "4 P at 2.29 Å, 2 Ru at 2.75 Å, 4 Mg at 2.75 Å and 2 Fe at 2.79 Å [FeP₄ tetrahedron, angles 105 to 113°]", "Ru": "4 P at 2.37 Å, 2 Fe at 2.75 Å, 4 Mg at 2.77 Å and 2 Ru at 2.79 Å [RuP₄ tetrahedron, angles 105 to 115°]", "P": "2 Fe at 2.29 Å, 2 Ru at 2.37 Å and 5 Mg at 2.61 to 2.92 Å"}, "shortest_distances_of_other_pairs_Å": {"Mg–Mg": 3.36}, "lowest_mixture_of_other_formulas": [{"formula": "Mg3P2", "space_group": "Ia-3", "share_of_atoms": 0.417, "formation_energy_eV_per_atom": -0.824, "structure_is_from": "the Materials Project"}, {"formula": "MgRu2P2", "space_group": "I4/mmm", "share_of_atoms": 0.417, "formation_energy_eV_per_atom": -0.723, "structure_is_by_analogy": true}, {"formula": "Fe", "share_of_atoms": 0.167}], "energy_above_that_mixture_meV_per_atom": 119}, "structure": {"cell": {"a": 5.494, "b": 11.655, "c": 5.573}, "sites": [["Mg", "8j", 0.2462, 0.1671, 0], ["Fe", "4a", 0, 0, 0.25], ["Ru", "4b", 0.5, 0, 0.25], ["P", "8j", 0.237, 0.8912, 0]], "relaxed_in": "r²SCAN", "before_relaxation": {"source": "a calculated one from the Alexandria database", "space_group": "Ibam", "cell": {"a": 5.559, "b": 11.594, "c": 5.577}, "sites": [["Mg", "8j", 0.2439, 0.1677, 0], ["Fe", "4a", 0, 0, 0.25], ["Ru", "4b", 0.5, 0, 0.25], ["P", "8j", 0.2333, 0.8933, 0]]}}, "repeats": [{"of": "relaxation and ground state", "report": ["VASP relaxed Mg₂FeRuP₂ again in r²SCAN, from our DFT code's structure but with its own starting spins, with VASP's own PAW files and energies of the elements. Our DFT code's values are in brackets.", "It has space group Ibam, with a = 5.488 Å (5.494 Å), b = 11.644 Å (11.655 Å), c = 5.570 Å (5.573 Å), and no atom shifted by more than 0.005 Å within the cell.", "Formation energy: −0.526 eV per atom (−0.526).", "Volume: 14.83 Å³ per atom (14.87).", "Gap: 0.00 eV (0.00).", "Net moment: 0.00 μB per formula unit (0.00).", "Largest site moment: 1.55 μB (1.53).", "Magnetism: antiferromagnetic, with no net moment. Spins are opposed in all of the Fe–Fe pairs at 2.79 Å. The moments within atomic spheres, whose radii are about 0.4 of each atom's shortest bond and so grow with it, are Fe ±1.55 μB.", "This is the lowest state found from 14 collinear starts. On the structure relaxed from parallel spins, rougher runs with fewer k-points give the states these energies in meV per Fe, by the share of Fe–Fe pairs that are opposed: this order (all at 2.76 Å, half at 5.52 Å and half at 6.39 Å), −21; all at 2.76 Å, none at 5.52 Å and all at 6.39 Å (1.1 μB on Fe), −18.9; all at 2.76 Å, none at 5.52 Å and none at 6.39 Å (0.9 μB on Fe), −6.2; no moments, 0. With each relaxed and with the full k-points, this state lies 99 meV per Fe below parallel spins.", "This order ends lower than in the list, after a relaxation that strains the crystal by up to 1.0%."], "run_times": {"this_calculation": ["The learned potential PET-OMat, finite-difference Hessian to precondition DFT's relaxation, 7 runs: from 8 s (12 atoms) to 9 s (24 atoms) on 4 vCPUs (Intel Xeon), summing to 59 s."]}}], "notes_on_the_results": {"notes": ["Through its 5 P, Mg shares edges with 8 Mg, 2 Fe and 2 Ru, and corners with 4 Mg (Mg–P–Mg 152 to 153°), 6 Fe and 6 Ru. Through its 4 P, Fe shares edges with 4 Mg, 2 Fe and 2 Ru, and corners with 12 Mg and 4 Ru. Through its 4 P, Ru shares edges with 4 Mg, 2 Fe and 2 Ru, and corners with 12 Mg and 4 Fe.", "The formation energy is relative to hcp Mg, ferromagnetic bcc Fe, hcp Ru and black P (measured enthalpies usually start from red P or else from white P, which lies higher).", "Against the structure on which the magnetic orders were first compared, the lowest one's relaxation strains the crystal by up to 1.1%."]}, "run_times": {"relaxation_and_ground_state": ["The learned potential PET-OMat, first guess at the structure, which DFT may not use (12 atoms): 8 s on 4 vCPUs (Intel Xeon).", "Our DFT code, r²SCAN single point, 9 runs (12 atoms): from 10 s (200 k-points, light settings) to 28 s (200 k-points, spin-polarised, light settings) on 4 vCPUs (AMD EPYC), summing to 2.5 min.", "Our DFT code, r²SCAN single point, 15 runs: from 8 s (12 atoms, 6×6×6 k-mesh, spin-polarised, light settings) to 78 s (24 atoms, 288 k-points, spin-polarised) on 16 vCPUs (AMD EPYC), summing to 6.9 min.", "Our DFT code, r²SCAN relaxation, 4 runs: from 9 s (12 atoms, 200 k-points, 5 steps) to 59 s (24 atoms, 98 k-points, spin-polarised, 9 steps) on 16 vCPUs (AMD EPYC), summing to 2.4 min.", "Our DFT code, r²SCAN single point with band energies (24 atoms, 288 k-points, bands at 183 k-points, spin-polarised): 69 s on 16 vCPUs (AMD EPYC).", "Together these used 3.0 vCPU-hours."]}}